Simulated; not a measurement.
{"reaction": "W(NtBu)2(NMe2)2 + H2O → W(NtBu)2(NMe2)(OH) + HNMe2", "what": "Exchange of NMe2 in bis(tert-butylimido)bis(dimethylamido)tungsten (BTBMW) with H2O, in the gas", "ligands": {"NtBu": "tert-butylimido", "NMe2": "dimethylamido", "OH": "hydroxo"}, "about": "Each species is calculated as one uncharged molecule in vacuum, in its lowest form found, whatever its form in a real solid, liquid or vapour. Molecules are chosen to fill series, and some have never been made.", "series": ["Exchange of NMe2 in W(NtBu)2(NMe2)2 with a co-reactant, in the gas"], "method": {"program": "The DFT code, in Gaussian basis sets, with all electrons and scalar relativity (X2C).", "structures": "Shapes, conformers and spins were searched with the learned potential OrbMol-v2. The lowest few of each spin were then relaxed in PBE0-D3(BJ), which also gave the harmonic vibrations. That used x2c-TZVPPall on C and H, and the energies' basis on other atoms.", "energies": "Single points on those structures, each with a search for lower electronic states, in x2c-TZVPPall (quadruple zeta from K on) with added diffuse functions, and with no counterpoise correction. Open shells are unrestricted, and so is a singlet where that lowers it. Each species has the spin that is lowest in ωB97M-V, which is the main method. ωB97M(2) is a double hybrid.", "thermal_terms": "An ideal gas at 1 bar, of rigid rotors with PBE0-D3(BJ)'s unscaled harmonic vibrations. The entropy of modes under about 100 cm⁻¹ is damped by Grimme's formula. Only one conformer counts, so entropies and free energies of floppy molecules are rough. All the methods share these terms, and the spin–orbit shift.", "charges_and_bond_orders": "Intrinsic charges and spin populations come from the DFT code's own form of intrinsic atomic orbitals, and bond orders are Wiberg–Mayer indices in similar orbitals.", "spin_orbit_coupling": "Its shift is that of self-consistent two-component PBE0, in a triple-zeta basis with spin–orbit core potentials on heavy atoms. A light degenerate radical has its first-order lowering instead, and a free F, Cl or Br atom has its hydride's shift plus that lowering (an atom's from the DFT code's built-in PBE atom)."}, "check_against_measurements": "This reaction counts as unchecked, as the check had too few cases like it. On 30 measured exchange enthalpies (nearly all the mean, per ligand, of replacing all of a centre's halides, methyls or hydrides with HF or water), ωB97M-V is off by a mean of 5 kJ/mol (11%), and passes the marks that were set beforehand.", "check_of_the_search": "Of 139 random reactions that were searched again, with 2.5 times the effort and other random starts, 0 of 263 species and 2 of 32 saddles came out over 4 kJ/mol lower. The largest fall in a barrier was 41 kJ/mol (13%). The reaction enthalpies moved by a mean of 0.1 kJ/mol (0.04%). That leaves out 1 whose repeat hadn't ended.", "products_less_reactants": {"enthalpy_at_298_K_kJ_per_mol": {"ωB97M-V": -16.4, "PBE0-D3(BJ)": -12.6, "r²SCAN-D4": -18.2, "ωB97M(2)": -10.5}, "agreement": "The 4 values agree on its sign. They span 8 kJ/mol, or 47% of ωB97M-V's.", "its_parts_kJ_per_mol": {"ωB97M-V electronic energy": -19.5, "spin–orbit shift": 0.4, "PBE0-D3(BJ) zero-point energy": 7.5, "heating to 298 K": -4.8}, "PBE0-D3(BJ)_entropy_at_298_K_J_per_mol_K": 19, "ωB97M-V_Gibbs_energy_at_1_bar_kJ_per_mol": {"298 K": -22, "500 K": -27, "700 K": -33}, "D3(BJ)_dispersion's_part_of_PBE0's_value_kJ_per_mol": 13.3}, "barrier": {"path": "One step, in the reactant's spin, in which one molecule of the co-reactant binds to the centre, and passes a hydrogen to the leaving ligand's donor atom. No other mechanism was searched, and one may be faster. Any complex of the two reactants isn't calculated here. Where a Lewis acid meets a base such as NH3 or H2O, the barrier from their complex can be higher by 100 kJ/mol or more.", "search": "It's the lowest found in 48 tries with the learned potential OrbMol-v2, refined in PBE0-D3(BJ). Only the potential's own saddle, which lies close by, was followed downhill to both sides.", "check_against_measurements": "This kind of step is unchecked, as the check had no such case. A check on 9 measured activation energies (of β-hydride elimination from alkyls of B, Al and Ga, and of the decay of SiH4, Si2H6 and GeH4) missed its marks, as only 5 gave a saddle in PBE0. With ωB97M-V added for such saddles, 9 of the same cases give one, and ωB97M-V is off by a mean of 10 kJ/mol (6.3%), and most on Si2H6, whose saddle lies under its products. Its changes between like molecules are 83% off, and too few are clear for a verdict.", "from_the_separate_reactants_to_the_saddle_without_tunnelling": {"enthalpy_at_298_K_kJ_per_mol": {"ωB97M-V": 25.1, "PBE0-D3(BJ)": 19.8, "r²SCAN-D4": 11.4, "ωB97M(2)": 21.8}, "agreement": "The 4 values agree on its sign. They span 14 kJ/mol, or 55% of ωB97M-V's.", "its_parts_kJ_per_mol": {"ωB97M-V electronic energy": 30.0, "spin–orbit shift": 0.6, "PBE0-D3(BJ) zero-point energy": 0.9, "heating to 298 K": -6.4}, "PBE0-D3(BJ)_entropy_at_298_K_J_per_mol_K": -173, "ωB97M-V_Gibbs_energy_at_1_bar_kJ_per_mol": {"298 K": 77, "500 K": 111, "700 K": 146}, "D3(BJ)_dispersion's_part_of_PBE0's_value_kJ_per_mol": -16.3}, "saddle_in_PBE0-D3(BJ)": {"imaginary_wavenumber_cm⁻¹": 786, "breaking": [{"bond": "O–H", "length_Å": 1.143, "order": 0.47}, {"bond": "W–N", "length_Å": 2.169, "order": 0.48}], "forming": [{"bond": "N–H", "length_Å": 1.354, "order": 0.37}, {"bond": "W–O", "length_Å": 2.281, "order": 0.3}], "moving_hydrogen's_intrinsic_charge_e": 0.34, "centre's_intrinsic_charge_e": 1.5, "atoms_Å": "W 0.000 0.000 0.000; C 1.950 2.425 2.091; C 2.513 1.129 1.509; C 3.105 0.272 2.628; C 3.585 1.440 0.465; N 1.455 0.395 0.887; H 1.145 2.203 2.792; H 1.544 3.049 1.294; H 2.731 2.986 2.610; H 3.490 -0.667 2.225; H 3.923 0.796 3.126; H 2.338 0.039 3.369; H 3.160 2.033 -0.346; H 3.982 0.517 0.040; H 4.409 1.999 0.915; C 0.353 3.225 -1.928; C -0.970 2.571 -1.533; C -1.686 3.435 -0.494; C -1.855 2.406 -2.768; N -0.719 1.280 -0.971; H 0.987 3.351 -1.049; H 0.885 2.595 -2.643; H 0.184 4.204 -2.381; H -2.643 2.984 -0.219; H -1.074 3.532 0.404; H -1.885 4.433 -0.890; H -1.351 1.792 -3.517; H -2.083 3.376 -3.215; H -2.794 1.917 -2.500; C 1.857 -2.041 -1.221; N 0.696 -1.200 -1.383; C 0.122 -1.337 -2.700; H 2.602 -1.823 -1.999; H 2.315 -1.877 -0.248; H 1.601 -3.106 -1.307; H 0.872 -1.111 -3.472; H -0.718 -0.656 -2.825; H -0.233 -2.360 -2.883; C -0.597 -2.605 1.551; N -1.277 -1.529 0.857; C -2.313 -2.034 -0.022; H 0.129 -2.199 2.256; H -0.065 -3.270 0.858; H -1.314 -3.217 2.113; H -2.850 -1.206 -0.491; H -3.039 -2.637 0.538; H -1.902 -2.664 -0.821; O -1.273 0.654 1.777; H -1.580 -0.431 1.588; H -1.952 1.268 1.495"}}, "rates": {"method": "Transition-state theory for this one path, with no tunnelling or recrossing, for a free precursor molecule in 100 Pa of the co-reactant. It's capped where the step or its reverse would outrun the collisions of hard spheres 5 Å across. Where the two bind by over about 90 kJ/mol, most of the precursor can be held as their complex, and reacts more slowly than this. It's the forward rate alone, in the high-pressure limit, so a small molecule at a reactor's pressure can be far slower, and a surface far faster. The rates aren't checked against measurements, and an error of 10 kJ/mol changes one 8-fold at 300 °C. The methods share their entropies, whose error can be tenfold too, and isn't in the spread.", "200 °C": {"log10_of_the_rate_per_s": {"ωB97M-V": -1.8, "PBE0-D3(BJ)": -1.2, "r²SCAN-D4": -0.3, "ωB97M(2)": -1.4}, "spread_across_methods_in_powers_of_ten": 1.5, "in_ωB97M-V": {"set_by": "the saddle", "ΔH_kJ_per_mol": 25, "log10_of_the_prefactor_of_exp(−ΔH/RT)_per_s": 0.9}}, "300 °C": {"log10_of_the_rate_per_s": {"ωB97M-V": -1.2, "PBE0-D3(BJ)": -0.8, "r²SCAN-D4": 0.0, "ωB97M(2)": -0.9}, "spread_across_methods_in_powers_of_ten": 1.2, "in_ωB97M-V": {"set_by": "the saddle", "ΔH_kJ_per_mol": 25, "log10_of_the_prefactor_of_exp(−ΔH/RT)_per_s": 1.1}}, "400 °C": {"log10_of_the_rate_per_s": {"ωB97M-V": -0.8, "PBE0-D3(BJ)": -0.4, "r²SCAN-D4": 0.2, "ωB97M(2)": -0.6}, "spread_across_methods_in_powers_of_ten": 1.1, "in_ωB97M-V": {"set_by": "the saddle", "ΔH_kJ_per_mol": 26, "log10_of_the_prefactor_of_exp(−ΔH/RT)_per_s": 1.2}}}, "species": [{"species": "W(NtBu)2(NMe2)2", "name": "bis(tert-butylimido)bis(dimethylamido)tungsten (BTBMW)", "formula": "C12H30N4W", "spin": "singlet", "starts_relaxed": {"by the learned potential": 48, "by DFT, until clearly higher": 2}, "in_PBE0-D3(BJ)": {"bonds_to_the_centre": [{"ligand": "NtBu", "count": 2, "distances_Å": {"W–N": 1.756}, "bond_order": 1.8, "relaxed_force_constant_N_per_m": 722, "ligand's_intrinsic_charge_e": -0.45}, {"ligand": "NMe2", "count": 2, "distances_Å": {"W–N": 1.961}, "bond_order": 0.89, "relaxed_force_constant_N_per_m": 376, "ligand's_intrinsic_charge_e": -0.29}], "angles_degrees": {"N–W–N": [107, 112, 116]}, "centre's_charge_e": {"intrinsic": 1.49, "Bader": 2.55}, "dipole_moment_D": 0.4, "highest_filled_level_eV": -5.62, "orbital_gap_eV": 5.31, "zero_point_energy_kJ_per_mol": 1094.8, "entropy_at_298_K_J_per_mol_K": 695, "strongest_harmonic_infrared_bands_[cm⁻¹,km/mol]": [[1008, 240], [1304, 482], [2980, 506], [3046, 164], [3129, 189]], "atoms_Å": "W 0.000 0.000 0.000; C 1.493 2.528 2.375; C 2.167 1.233 1.928; C 2.555 0.401 3.151; C 3.411 1.552 1.100; N 1.265 0.466 1.126; H 0.586 2.307 2.940; H 1.217 3.128 1.507; H 2.163 3.117 3.006; H 3.024 -0.534 2.841; H 3.257 0.948 3.785; H 1.669 0.161 3.742; H 3.137 2.134 0.218; H 3.892 0.632 0.765; H 4.131 2.126 1.688; C -0.203 3.460 -1.581; C -1.376 2.621 -1.078; C -2.001 3.277 0.153; C -2.425 2.484 -2.182; N -0.910 1.314 -0.729; H 0.555 3.554 -0.801; H 0.259 2.984 -2.448; H -0.535 4.460 -1.868; H -2.827 2.670 0.525; H -1.260 3.369 0.948; H -2.381 4.272 -0.090; H -1.991 2.006 -3.062; H -2.809 3.464 -2.475; H -3.261 1.874 -1.837; C 2.085 -1.734 -1.318; N 0.862 -0.980 -1.463; C 0.359 -1.026 -2.816; H 2.856 -1.365 -2.009; H 2.470 -1.651 -0.302; H 1.926 -2.798 -1.539; H 1.110 -0.649 -3.525; H -0.539 -0.420 -2.914; H 0.114 -2.055 -3.115; C -0.930 -1.903 2.150; N -1.274 -1.114 0.990; C -2.674 -1.231 0.655; H 0.119 -1.769 2.410; H -1.106 -2.972 1.970; H -1.540 -1.610 3.016; H -2.921 -0.597 -0.194; H -3.305 -0.933 1.504; H -2.937 -2.267 0.399"}}, {"species": "H2O", "name": "water", "formula": "H2O", "smiles": "O", "spin": "singlet"}, {"species": "W(NtBu)2(NMe2)(OH)", "name": "bis(tert-butylimido)(dimethylamido)(hydroxo)tungsten", "formula": "C10H25N3OW", "spin": "singlet", "starts_relaxed": {"by the learned potential": 48, "by DFT, until clearly higher": 2}, "in_PBE0-D3(BJ)": {"bonds_to_the_centre": [{"ligand": "NtBu", "count": 2, "distances_Å": {"W–N": 1.75}, "bond_order": 1.81, "relaxed_force_constant_N_per_m": 746, "ligand's_intrinsic_charge_e": -0.44}, {"ligand": "NMe2", "count": 1, "distances_Å": {"W–N": 1.948}, "bond_order": 0.94, "relaxed_force_constant_N_per_m": 395, "ligand's_intrinsic_charge_e": -0.26}, {"ligand": "OH", "count": 1, "distances_Å": {"W–O": 1.921}, "bond_order": 0.8, "relaxed_force_constant_N_per_m": 369, "ligand's_intrinsic_charge_e": -0.43}], "angles_degrees": {"N–W–N": [107, 114], "N–W–O": [108, 110, 112]}, "centre's_charge_e": {"intrinsic": 1.57, "Bader": 2.62}, "dipole_moment_D": 1.65, "highest_filled_level_eV": -6.23, "orbital_gap_eV": 5.83, "zero_point_energy_kJ_per_mol": 915.9, "entropy_at_298_K_J_per_mol_K": 631, "strongest_harmonic_infrared_bands_[cm⁻¹,km/mol]": [[650, 250], [1017, 156], [1305, 528], [2990, 204], [3133, 210]], "atoms_Å": "W 0.000 0.000 0.000; C 1.069 2.275 3.213; C 0.884 2.492 1.711; C 2.212 2.902 1.079; C -0.169 3.573 1.469; N 0.431 1.265 1.130; H 1.818 1.502 3.395; H 0.130 1.959 3.668; H 1.399 3.197 3.698; H 2.583 3.828 1.524; H 2.089 3.058 0.006; H 2.959 2.120 1.227; H 0.137 4.518 1.922; H -0.311 3.729 0.398; H -1.126 3.272 1.899; C 0.249 2.547 -2.775; C 0.764 1.110 -2.838; C 0.201 0.411 -4.074; C 2.291 1.102 -2.884; N 0.333 0.395 -1.673; H -0.840 2.558 -2.716; H 0.644 3.051 -1.892; H 0.556 3.107 -3.661; H 0.512 0.926 -4.985; H -0.890 0.398 -4.040; H 0.554 -0.621 -4.122; H 2.664 0.077 -2.913; H 2.652 1.629 -3.769; H 2.698 1.588 -1.996; C 1.625 -1.808 1.759; N 1.107 -1.543 0.435; C 1.609 -2.487 -0.538; H 2.723 -1.771 1.764; H 1.323 -2.805 2.101; H 1.252 -1.075 2.473; H 1.235 -2.253 -1.532; H 2.707 -2.470 -0.567; H 1.301 -3.509 -0.284; O -1.873 -0.367 0.220; H -2.390 -0.600 -0.551"}}, {"species": "HNMe2", "name": "dimethylamine", "formula": "C2H7N", "smiles": "CNC", "spin": "singlet"}], "run_times": ["search over shapes, conformers and spins, with the learned potential OrbMol-v2, 4 runs (3 to 47 atoms): 13 to 889 s each on 4 vCPUs (AMD EPYC).", "PBE0-D3(BJ) relaxations and vibrations, in the DFT code (47 atoms): 489 s on 32 vCPUs (AMD EPYC).", "single points in four functionals, with PBE0's charges and bond orders, in the DFT code, 2 runs (47 to 50 atoms): 166 to 260 s each on 32 vCPUs (AMD EPYC).", "PBE0-D3(BJ) relaxations and vibrations, in the DFT code, 2 runs (3 to 10 atoms): 7 to 17 s each on 4 vCPUs (AMD EPYC).", "single points in four functionals, with PBE0's charges and bond orders, in the DFT code, 2 runs (3 to 10 atoms): 13 to 28 s each on 4 vCPUs (AMD EPYC).", "PBE0-D3(BJ) relaxations and vibrations, in the DFT code (40 atoms): 642 s on 16 vCPUs (AMD EPYC).", "single points in four functionals, with PBE0's charges and bond orders, in the DFT code (40 atoms): 235 s on 16 vCPUs (AMD EPYC).", "PBE0 single points without and with spin–orbit coupling, in the DFT code, 3 runs (40 to 50 atoms): 20 to 33 s each on 16 vCPUs (AMD EPYC).", "PBE0 single points without and with spin–orbit coupling, in the DFT code, 2 runs (3 to 10 atoms): 3 to 4 s each on 4 vCPUs (AMD EPYC).", "search for the saddle point, with the learned potential OrbMol-v2 (50 atoms): 2,031 s on 4 vCPUs (AMD EPYC).", "PBE0-D3(BJ) saddle search and vibrations, in the DFT code (50 atoms): 382 s on 32 vCPUs (AMD EPYC)."]}